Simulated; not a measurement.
{"formula": "ErV2Ga4", "space_group": "I4/mmm", "property": "magnetic ground state among collinear orders", "method": {"name": "r²SCAN", "program": "our DFT code", "known_error": "On metals of V to Ni other than oxides and halides in our tests, it told rightly whether a magnet has a net moment or is an antiferromagnet in 82 of 96, made strong magnets' net moments 14% too large on average, and gave moments to 13 of 22 that have no magnetic order. Its competing phases and elements may have used one too. Put on one zero, their energies agreed within 0.13 meV per atom in nine of ten, but about one magnetic run in fifty ended in another state."}, "notes": ["The moments are spins alone, and a site's is that within a sphere whose radius is about 0.4 of its atom's shortest bond.", "Er is calculated as trivalent, with its 4f electrons held in the core, so their moment and levels are left out. Its PAW file is pslibrary's, regenerated with an added f projector that was set by agreement with VASP."], "caution": "Some of these results are doubtful; see the notes after them.", "values": {"magnetic_order_without_4f_moments": "antiferromagnetic", "kind_of_order_is_decided_in_this_method": true, "net_moment_without_4f_moments_μB_per_formula_unit": 0.0, "site_moments_without_4f_moments_μB": {"V": [1.69, -1.69]}, "list_of_orders": [{"order": "the ground state's order (spins opposed in all of the V–V pairs at 2.64 Å and none at 4.65 Å)", "energy_meV_per_magnetic_atom": -157}, {"order": "spins opposed in all of the V–V pairs at 2.64 Å and all at 4.65 Å (1.0 μB on V)", "energy_meV_per_magnetic_atom": -17.5}, {"order": "spins opposed in none of the V–V pairs at 2.64 Å and all at 4.65 Å (0.5 μB on V)", "energy_meV_per_magnetic_atom": -11.4}, {"order": "spins opposed in half of the V–V pairs at 2.64 Å and half at 4.65 Å (0.5 μB on V)", "energy_meV_per_magnetic_atom": -3.5}, {"order": "parallel spins (0.2 μB on V)", "energy_meV_per_magnetic_atom": 0}]}, "structure": {"cell": {"a": 6.576, "c": 5.287}, "sites": [["Er", "2a", 0, 0, 0], ["V", "4d", 0, 0.5, 0.25], ["Ga", "8h", 0.3038, 0.3038, 0]], "relaxed_in": "r²SCAN", "starting_structure": "a measured one from the Crystallography Open Database"}, "ground_state": {"method": "r²SCAN", "program": "our DFT code", "energy_above_hull_meV_per_atom": 0}, "notes_on_the_results": {"notes": ["By their coarse meshes of k-points, the list's energies can be several meV off.", "Spins are opposed in all of the V–V pairs at 2.64 Å. The spins form alternating (001) layers, 2.6 Å apart. Only some starts reach its moments, and DFT often gives such a metal moments that the real one lacks, so this one's may not be real.", "This is the lowest state found from 16 collinear starts. The list's distances and energies, per V, are from rougher runs with fewer k-points, on one structure close to the final one. With the two compared states relaxed and with the full k-points, this state lies 137 meV per V below the state without moments."]}}